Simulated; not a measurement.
{"step": "Cu(iPr-amd)* → Cu(CH3CH(CH2)NC(CH3)NCH(CH3)CH3)* + H*", "covered_by": "CH3*, 7 in the cell, or 3.8 a nm²", "abbreviations": {"iPr-amd": "N,N'-diisopropylacetamidinate, C8H17N2"}, "face": "θ-CuAl₂(001)", "about": "Part of a network of reactions for the thermal atomic layer deposition of CuAl2 on itself. The slab was cut from the crystal at rev-vdW-DF2's lattice (a = 6.044, c = 4.870 Å), and is 7.1 Å thick, with its lowest 55% of atoms held and Al outermost. In rev-vdW-DF2 it had the lowest surface energy of 29 endings of 9 low-index faces that aren't polar, each in its smallest cell, at chemical potentials midway between those of the film's equilibria with its two neighbouring solids. In rev-vdW-DF2's tests of this slab with Cl, CO and an adatom, a finer k-mesh than the energies' moved an energy of adsorption by up to 0.07 eV (5.8%), a wider cell (where the site was the same) by 0.02 eV (1.8%), and more held layers by 0.10 eV (8.0%), where the percentages are of those energies' mean size. The film is taken to be this form of the crystal, though it may grow in another, or be amorphous.", "method": "Plane-wave PAW DFT in our DFT code. rev-vdW-DF2 made the structures and vibrations, from starts that learned potentials proposed, and r²SCAN+rVV10, optB88-vdW and RPBE are single points on those structures. optB88-vdW is close kin to rev-vdW-DF2, so their agreement shows little. RPBE has no dispersion, so it binds large fragments too weakly, to the slab and to each other. A star marks what is adsorbed. Energies are electronic, with no zero-point energy unless they say so. PET-MAD ran with D3 dispersion. The slab is Al80Cu30, with its lowest 60 atoms held, in a cell of 1.83 nm² by 25 Å, with a dipole correction. Its k-mesh is 2×2 shifted for structures and 3×3 for energies, which are extrapolated from a Gaussian smearing of 0.2 eV. Each energy had a search for lower electronic states. rev-vdW-DF2's also tested for a magnet, and the other methods have spin only where it found one. In a bond or a structure the slab's atoms are marked (s) and the layer's (l), and z is from the slab's highest atom under the layer alone. Atoms count as bonded within 1.22 times the sum of their covalent radii plus 0.1 Å, and hollows of different stacking aren't told apart. Wavenumbers are with the slab held still, so by the reduced mass the stretch of a bond to one of its atoms is too low, by up to about half where that atom is much the lighter. The layer is held still too, so the stretch of a heavy atom's bond to one of its light atoms can be several times too low. The layer's copies are spectators, and whatever the equation names is added to them. Every structure has that same count, which stay whole on the slab but are arranged anew, and its energy is taken against the layer alone, as its own search arranged it, which needn't be the lowest way. What is added can squeeze the spectators into the rest of a small cell, which can cost more than on a wide face at this coverage. Only a metal atom that is added, bare or in a complex, may bond to spectators, and not if one of its ligands is their like. Any other bond to one counts as another species, and so as another step. Whether such a layer would form, or last at a process's temperature, isn't tested here. Each reactant and product is at its lowest found, in a cell of its own with the whole layer. But Cu(iPr-amd)* was sought by landing the free molecule, so a lower form may lie behind a barrier. A path may pass through such a form, and the values still count from the given one.", "the_layer_alone_in_rev-vdW-DF2": {"copies_by_their_bonds": {"C to 1 Al": 7}, "it_rebuilds_the_face": "It moves atoms of the slab by up to about 0.9 Å."}, "search": "The learned potential PET-MAD began 18 scans and 40 guesses with the bonds half made, tried tops in 112 further arrangements of the spectators, and refined the lowest. A further search put DFT's top on the clean face among the spectators. DFT tried only the lowest few paths, and a lower one may exist. Moves between sites, of the spectators too, are taken to be faster than the step.", "known_errors": ["Against 15 barriers of small molecules on Ru, Rh, Ir and NiAl, derived from measurements (three are those of functionals that match molecular beams, one of them RPBE), the mean absolute error was 0.41 eV (46% of the mean size) in rev-vdW-DF2, 0.50 (55%) in r²SCAN+rVV10, 0.35 (39%) in optB88-vdW and 0.16 (18%) in RPBE. On average rev-vdW-DF2 put the 7 from the gas 0.56 eV (77%) too low, the 5 splittings on the surface 0.29 eV (31%) too low and the 3 recombinations 0.28 eV (22%) too high. In rev-vdW-DF2, 29 differences between them of over 0.2 eV (0.87 on average) were 58% off, and 86% had the right sign. So rev-vdW-DF2 missed our pass mark (0.2 eV and 25%, with differences under 50% off and 85% right in sign). RPBE met it. Trends between faces are barely tested. No measured case had a halogen, a precursor or a large ligand, or was on Mo or a silicide.", "In all 26 whole reactions that were checked against tabulated enthalpies (of metal halides, carbonyls and RuO₄), all four methods put the way from the gaseous precursor to the film too far uphill, by a mean 1.6 to 1.9 eV a molecule (47% to 57% of the mean size). Their spread doesn't show this error, and how it's shared among the steps is unknown.", "That check is of clean faces. Among spectators only two values were checked, water's binding among O on Ru and CO's barrier to burning among O on Rh (with 0.44 of a layer, against the measured 0.5), and the mean absolute error was 0.18 eV (20% of the mean size) in rev-vdW-DF2, 0.33 (37%) in r²SCAN+rVV10, 0.18 (21%) in optB88-vdW and 0.27 (30%) in RPBE. These are too few for a pass.", "A lower arrangement may exist. A fragment that is no step's reactant has seldom had such a start.", "Of 161 random states and tops on covered faces, a search twice as long from another seed found one lower by over 0.1 eV for 29 (18%), by 1.12 eV at most, and only a higher one for 25. It found one for 1 of the 2 that had none.", "In 14 random cases with no spin in the narrower cells, VASP's r²SCAN+rVV10 gave the saddles' heights over their two ends within 0.008 eV of this program's on average (1.0% of their mean size), and 0.04 eV at worst."], "outcome": "The top is a saddle that was converged on DFT's forces, with a negative curvature along its mode. DFT relaxations from its two sides gave the structures before and after it. Those could stop at 0.05 eV/Å, so either may be a shelf and no true minimum.", "top_above_the_reactants_eV": {"covered": {"rev-vdW-DF2": 1.78, "r²SCAN+rVV10": 1.88, "optB88-vdW": 1.9, "RPBE": 1.77, "range": "0.13 eV, 7% of their mean size (0.12 eV without RPBE)"}, "clean": {"rev-vdW-DF2": 1.45, "r²SCAN+rVV10": 1.47, "optB88-vdW": 1.51, "RPBE": 1.59}}, "top_above_the_free_molecule_eV": {"covered": {"rev-vdW-DF2": -2.74, "r²SCAN+rVV10": -3.15, "optB88-vdW": -2.82, "RPBE": -0.69, "range": "2.46 eV, 105% of their mean size (0.41 eV without RPBE)", "signs": "agree"}, "clean": {"rev-vdW-DF2": -2.87, "r²SCAN+rVV10": -3.21, "optB88-vdW": -2.92, "RPBE": -1.28}}, "rise_of_the_top_from_the_clean_face_eV": {"rev-vdW-DF2": 0.13, "r²SCAN+rVV10": 0.06, "optB88-vdW": 0.1, "RPBE": 0.59, "range": "0.53 eV, 241% of their mean size (0.07 eV without RPBE)", "signs": "agree"}, "entrance": "PET-MAD pressed the molecule through the layer onto the slab and lifted it off in several ways, and DFT relaxed only the highest point of the lowest one or two, with the height of its centre held and springs that keep its bonds from stretching far, which can raise it. A point whose layer then moved by over 0.8 Å is passed over, so the easiest way in may be lower. It lay 4.7 Å from the slab, and at -0.65 eV against the free molecule in rev-vdW-DF2. So no clear barrier over the gas was seen, but the potential may hide one further in. In rev-vdW-DF2 it takes 0.8 eV/Å to hold it there, so it's on a steep slope, and the top lies elsewhere.", "rates": {"about": "By transition-state theory, at kT/h over the highest in free energy of the top and the two sides, with no tunnelling, diffusion or count of equivalent paths. Where two fragments meet, a constant is per site, and is to be multiplied by both coverages. The adsorbate's atoms vibrate harmonically on a rigid slab, with imaginary modes and those under 50 cm⁻¹ raised to that, which understates the entropy of what is loosely bound. They leave out the layer's own vibrations and the entropy of its arrangements. The products apart have no energy here, so no rise to them is counted.", "°C": [200, 300, 400], "forward": {"rev-vdW-DF2_zero_point_change_to_the_top_eV": -0.19, "rev-vdW-DF2_prefactor_over_the_top_at_300_°C_per_s": "1.6e+12", "log10_rate_constant_per_s": {"rev-vdW-DF2": [-4.8, -1.8, 0.3], "r²SCAN+rVV10": [-5.9, -2.7, -0.5], "optB88-vdW": [-6.1, -2.9, -0.6], "RPBE": [-4.6, -1.7, 0.4], "range": [1.5, 1.2, 1.0], "range_without_RPBE": [1.3, 1.1, 0.9]}}, "from_the_gas": {"about": "Of an ideal gas that is trapped at every collision, and then either leaves or takes this step, on 15 sites a nm². It assumes a free way to where the path begins, which may be a ready hole in the layer, so the real chance may be orders of magnitude lower.", "collisions_per_site_and_s_at_10_Pa": [5600.0, 5100.0, 4700.0], "log10_chance_per_collision_if_the_way_in_is_free": {"rev-vdW-DF2": [0.0, 0.0, 0.0], "r²SCAN+rVV10": [0.0, 0.0, 0.0], "optB88-vdW": [0.0, 0.0, 0.0], "RPBE": [-0.1, -1.0, -1.8], "range": [0.1, 1.0, 1.8], "range_without_RPBE": [0.0, 0.0, 0.0]}}}, "in_rev-vdW-DF2": {"apart": {"Cu(iPr-amd)*": "Cu to 4 Al and 1 Cu; N to 1 Al"}, "along_the_path": {"before": {"eV_against_the_top_on_the_structures_mesh": -1.71, "parting_C25–H27_Å": 1.1, "bonded": "Cu to 4 Al and 1 Cu; N to 1 Al"}, "top": {"eV_against_the_top_on_the_structures_mesh": 0.0, "parting_C25–H27_Å": 1.58, "bonded": "Cu to 4 Al and 1 Cu; N to 1 Al; C to 1 Al; H to 2 Al"}, "after": {"eV_against_the_top_on_the_structures_mesh": -1.27, "parting_C25–H27_Å": 2.97, "bonded": "Cu to 4 Al and 1 Cu; N to 1 Al; C to 1 Al; H to 2 Al"}}, "at_the_top": {"bonds_to_the_slab_Å": {"Cu1–Cu(s)": [2.33], "Cu1–Al(s)": [2.5, 2.56, 2.57, 2.6], "N18–Al(s)": [1.95], "C25–Al(s)": [2.25], "H27–Al(s)": [1.91, 1.98]}, "own_bonds_Å": {"C2–C6": 1.51, "Cu1–N7": 1.91, "C6–N7": 1.33, "N7–C8": 1.47, "C8–C10": 1.53, "C8–C14": 1.53, "C6–N18": 1.35, "N18–C19": 1.48, "C19–C21": 1.54, "C19–C25": 1.53}, "bader_charge_e": -1.96, "bader_charges_e": {"Cu1": -0.47, "C2": 0.02, "C6": 1.02, "N7": -1.12, "C8": 0.36, "C10": 0.02, "C14": 0.02, "N18": -1.36, "C19": 0.33, "C21": 0.02, "C25": -0.43}, "work_function_eV": {"the_layer_alone": 4.44, "with_it": 3.8}, "wavenumbers_cm-1": "1256i 34 53 75 80 92 103 134 144 153 173 199 206 228 235 246 248 262 293 337 373 401 420 451 457 489 520 570 669 694 731 795 832 869 900 906 922 949 991 1008 1012 1036 1086 1102 1111 1117 1156 1159 1222 1298 1311 1319 1331 1343 1355 1356 1361 1405 1417 1420 1423 1426 1434 1437 1447 1452 1468 1491 2820 2925 2929 2940 2944 2955 2968 2981 2989 2998 2999 3009 3013 3033 3037 3075", "to_the_nearest_spectators_Å": ["H13–H(l) 2.29", "H28–C(l) 2.49", "H26–H(l) 2.56"], "structure_Å": "Cu1 0.00 0.00 0.78; C2 2.38 0.47 4.23; H3 1.73 1.27 4.62; H4 3.39 0.87 4.16; H5 2.39 -0.34 4.97; C6 1.88 0.02 2.87; N7 0.58 0.05 2.60; C8 -0.43 0.20 3.66; H9 0.06 0.20 4.64; C10 -1.20 1.52 3.50; H11 -1.70 1.55 2.52; H12 -1.96 1.62 4.28; H13 -0.51 2.38 3.55; C14 -1.37 -1.01 3.62; H15 -0.81 -1.94 3.75; H16 -1.88 -1.06 2.65; H17 -2.13 -0.93 4.41; N18 2.76 -0.34 1.91; C19 4.20 -0.59 2.16; H20 4.45 -1.32 1.37; C21 4.59 -1.33 3.45; H22 3.85 -2.12 3.67; H23 4.71 -0.69 4.33; H24 5.55 -1.83 3.27; C25 5.02 0.66 1.86; H26 4.73 1.54 2.46; H27 4.13 1.34 0.75; H28 6.09 0.49 2.06; Cu(s) 0.26 0.07 -1.53; Al(s) 2.43 -0.16 -0.01; Al(s) 0.31 -2.20 -0.50; Al(s) 0.09 2.28 -0.46; Al(s) -2.14 -0.11 -0.51; Al(s) 5.54 0.67 -0.34; Al(s) 3.30 2.54 -0.59; H(l) -0.59 4.34 2.36; C(l) 8.39 -0.41 1.73; H(l) 4.86 4.08 2.25"}}, "doubts": ["Some of these results are doubtful; see the notes after them."], "notes_on_the_results": {"doubts": ["Cu(iPr-amd)*, with the layer, moves an atom of the slab by about 0.96 Å, so it doesn't simply lie on the face as that was cut.", "The top, with the layer, moves an atom of the slab by about 0.81 Å, so it doesn't simply lie on the face as that was cut."]}, "run_times": ["a search for a fragment's layers with the learned potential PET-MAD (210 atoms): 7,570 s on 16 vCPUs (AMD EPYC).", "anneals by molecular dynamics, and relaxations with a learned potential, and not DFT (138 atoms): 51 s on one shared H100.", "relaxations with a learned potential, and not DFT (138 atoms): 1 s on one shared H100.", "rev-vdW-DF2 relaxation of a slab in our DFT code, 5 runs (138 atoms): 138 to 329 s each on 16 vCPUs (AMD EPYC).", "rev-vdW-DF2 single point on a slab in our DFT code, with a search for lower electronic states, 4 runs (138 to 166 atoms): 48 to 289 s each on 16 vCPUs (AMD EPYC).", "a search for a fragment's poses with the learned potential PET-MAD (138 atoms): 2,123 s on 16 vCPUs (Intel Xeon).", "a search for a step's saddles with the learned potential PET-MAD, 3 runs (138 to 166 atoms): 1,784 to 3,043 s each on 16 vCPUs (AMD EPYC, Intel Xeon).", "a search for a fragment's poses among spectators with the learned potential PET-MAD (166 atoms): 1,802 s on 16 vCPUs (AMD EPYC).", "rev-vdW-DF2 search for a saddle and its ends in our DFT code, with the learned potential PET-MAD choosing the steps, 3 runs (166 atoms): 1,030 to 1,357 s each on 16 vCPUs (AMD EPYC).", "r²SCAN+rVV10 single point on a slab in our DFT code, with a search for lower electronic states, 2 runs (138 to 166 atoms): 249 to 503 s each on 16 vCPUs (AMD EPYC, Intel Xeon).", "optB88-vdW single point on a slab in our DFT code, with a search for lower electronic states, 2 runs (138 to 166 atoms): 92 to 123 s each on 16 vCPUs (AMD EPYC).", "RPBE single point on a slab in our DFT code, with a search for lower electronic states, 2 runs (138 to 166 atoms): 70 to 94 s each on 16 vCPUs (AMD EPYC).", "rev-vdW-DF2 force constants of an adsorbate by finite differences in our DFT code, 5 runs (166 atoms): 979 to 1,868 s each on 16 vCPUs (AMD EPYC, Intel Xeon)."]}